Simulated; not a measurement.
{"title": "On NiCl₂(10-14), one Ni atom takes 1 OH in exchange for the surface's halide", "sort": "ligand exchange", "process": "A model of a step in thermal atomic layer etching. Materials and reagents are varied systematically, so this pair needn't be a known or workable etch.", "surface": "NiCl₂(10-14). The reacting atom is one of the top Ni atoms, chosen for its low coordination. It starts with 5 Cl as neighbours, of which no Cl is terminal.", "notation": "Each energy is that of its equation's right side less the left, so it's negative where energy is released. What isn't in square brackets is a gas.", "series": [{"series": "On chlorides, heavier halides and chlorinated surfaces, a metal atom takes 1 OH in exchange for the surface's halide", "what_changes": "the surface", "here": "NiCl₂(10-14)"}, {"series": "On the (10-14) face of a dichloride of the CdCl₂ type, a metal atom takes 1 OH in exchange for the surface's halide", "what_changes": "the compound", "here": "NiCl₂"}, {"series": "On NiCl₂(10-14), one Ni atom takes 1 of an anionic ligand in exchange for the surface's halide", "what_changes": "the ligand", "here": "OH"}, {"series": "On NiCl₂(10-14), one Ni atom takes one OH after another", "what_changes": "their number", "here": 1}], "method": {"slab": "The slab was cut from the crystal, at r²SCAN+rVV10's lattice, as a stoichiometric and nonpolar one whose ending the learned potential PET-MAD chose. Both its sides were relaxed in r²SCAN+rVV10 before its lowest atoms were held. Its ions start in high spin, all parallel. The searches for lower electronic states keep that order, and no Hubbard U is used. For this record DFT relaxed all but the 18 held atoms of the slab's 72 (Ni₂₄Cl₄₈), in a periodic cell of 12.48 by 12.48 Å at 112° (1.44 nm²) that is 27.5 Å high.", "dft": "Plane-wave PAW DFT in our DFT code, with a cutoff of 570 eV (around which the plane waves fade out), the Γ point alone, Gaussian smearing of 0.02 eV and a dipole correction. Each gas is one molecule in a box, at the same cutoff. Structures were converged on r²SCAN+rVV10's own forces, to 0.03 eV/Å unless a doubt says otherwise, by our optimiser, in which a learned potential only chooses the next point. Each energy is then a single point with a search for lower electronic states, magnetic ones included. The values in HSE06-D3(BJ), rev-vdW-DF2, RPBE and ωB97M-V are such single points on r²SCAN+rVV10's structures, and not those methods' own minima or saddles. RPBE has no dispersion term, so can put a state that dispersion binds, as it does a large adsorbed molecule, far too high.", "search": "Each changed surface was searched with the potential PET-MAD-S 1.6, learned from r²SCAN without spin, with D3(BJ) added, in 192 to 480 relaxations from random starts, short hot dynamics, ligands placed anew and hops of anions. That potential was shown Mg in place of Ni, and Zn for the reacting atom. The lowest forms were then annealed and ranked again by a second learned potential, for further starts. Only forms in which every ligand is whole and bonded to the reacting atom, and no other metal atom has moved by over 1.6 Å, were counted. Those counts include a deeper search, from new starts and with more moves of anions, for the surface without its Ni atom and 2 Cl. The vacancy was also searched without the limit on moves, which gained 0.1 eV at most. Molecules' shapes and spins were searched with the learned potential OrbMol-v2. DFT relaxed the lowest one or few of each, and its own lowest is given. A lower form may exist.", "crystal": "The bulk crystal is NiCl₂ in the space group R-3m, relaxed in r²SCAN+rVV10, with a 7×7×7 mesh of k-points. It starts as a ferromagnet, and its largest moment in μB ends at 1.7 in HSE06-D3(BJ), 1.5 in RPBE, 1.4 in rev-vdW-DF2, 1.6 in r²SCAN+rVV10 and 1.7 in ωB97M-V."}, "known_errors": ["This sort missed our check against the temperatures at which chlorosilanes and TiCl₄ begin to etch fluoride powders, which tests only an order. Over 17 cases, the energy of an atom's whole removal from one flat face in r²SCAN+rVV10 put 28 of 38 like pairs (74%) in the measured order, where the mark was 75% and chance gives 50%. Those cases rest on seven slabs, and no other ligand or sort of surface was tested.", "A search with twice the effort and another seed led DFT to a form of one of the changed surfaces over 0.1 eV lower in 11 of 46 repeated cases (by up to 1.33 eV). Those repeats were made without any deeper search. On halides, slabs with 1.5 to 2.1 times the atoms changed 12 cases' energies by 0.076 eV on average (2.1% of their mean size), and by at most 0.22. VASP, on the same structures and where it found the same total moments, changed 26 cases' energies by 0.035 eV on average (1.3% of their mean size), and by at most 0.18. A finer k-mesh changed 24 cases' energies by 0.007 eV on average (0.2% of their mean size), and by at most 0.08.", "With two or more ligands on the atom, one search alone can miss a far lower form. ", "Molecules and crystals passed our check of the changes between like cases, against measured or tabulated enthalpies, which include the vibrations that these energies lack. r²SCAN+rVV10's mean errors, with their shares of the enthalpies' mean size, were 0.17 eV (5%) for 19 sublimations of halides, 0.10 eV (9%) for 13 gaseous dimers and adducts, 0.31 eV (33%) for 9 gas reactions that each exchange two to four F for Cl (half of it from InF₃ alone) and 0.33 eV (35%) for 4 reactions that form gaseous acetylacetonates. In the first two groups its values mostly lie above the enthalpies. On r²SCAN+rVV10's structures the four shares were 4, 8, 50 and 52% in HSE06-D3(BJ); 11, 10, 39 and 46% in rev-vdW-DF2; 43, 42, 41 and 53% in RPBE; 4, 5, 35 and 24% in ωB97M-V.", "Energies are electronic ones, extrapolated to no smearing, with no zero-point, thermal or entropy terms and no spin–orbit coupling. They hold for this slab and coverage, and the slab's size wasn't varied for this case.", "These are differences between minima. No barrier was calculated, nor any decomposition of the ligands, and each gas is the one written molecule, though some would condense or form larger ones."], "values": [{"quantity": "energy to take up the last ligand from its acid", "definition": "[the starting surface] + H₂O → [the surface with 1 OH on its Ni atom and 1 Cl fewer] + HCl", "eV": {"r²SCAN+rVV10": 0.31, "HSE06-D3(BJ)": 0.41, "rev-vdW-DF2": 0.45, "RPBE": 0.37, "ωB97M-V": 0.26}, "agreement": "The 4 methods with dispersion agree on the sign, and span 0.19 eV, or 61% of r²SCAN+rVV10's value. RPBE, without dispersion, has the same sign as r²SCAN+rVV10."}, {"quantity": "energy for the atom to leave with its ligands", "definition": "[the surface with 1 OH on its Ni atom and 1 Cl fewer] → [the surface without its Ni atom and 2 Cl] + NiCl(OH)", "eV": {"r²SCAN+rVV10": 3.93, "HSE06-D3(BJ)": 3.74, "rev-vdW-DF2": 3.0, "RPBE": 1.76, "ωB97M-V": 4.02}, "agreement": "The 4 methods with dispersion agree on the sign, and span 1.02 eV, or 26% of r²SCAN+rVV10's value. RPBE, without dispersion, has the same sign as r²SCAN+rVV10."}, {"quantity": "energy for the atom to leave as its plain halide", "definition": "[the starting surface] → [the surface without its Ni atom and 2 Cl] + NiCl₂", "eV": {"r²SCAN+rVV10": 3.42, "HSE06-D3(BJ)": 3.31, "rev-vdW-DF2": 2.75, "RPBE": 1.39, "ωB97M-V": 3.47}, "agreement": "The 4 methods with dispersion agree on the sign, and span 0.72 eV, or 21% of r²SCAN+rVV10's value. RPBE, without dispersion, has the same sign as r²SCAN+rVV10."}, {"quantity": "energy of the whole removal from this site", "definition": "[the starting surface] + H₂O → [the surface without its Ni atom and 2 Cl] + NiCl(OH) + HCl", "eV": {"r²SCAN+rVV10": 4.23, "HSE06-D3(BJ)": 4.15, "rev-vdW-DF2": 3.46, "RPBE": 2.13, "ωB97M-V": 4.29}, "agreement": "The 4 methods with dispersion agree on the sign, and span 0.83 eV, or 20% of r²SCAN+rVV10's value. RPBE, without dispersion, has the same sign as r²SCAN+rVV10."}, {"quantity": "energy of the whole removal from the bulk crystal", "definition": "[one Ni atom's share of the bulk crystal] + H₂O → NiCl(OH) + HCl", "eV": {"r²SCAN+rVV10": 3.42, "HSE06-D3(BJ)": 3.41, "rev-vdW-DF2": 2.74, "RPBE": 1.63, "ωB97M-V": 3.44}, "agreement": "The 4 methods with dispersion agree on the sign, and span 0.70 eV, or 20% of r²SCAN+rVV10's value. RPBE, without dispersion, has the same sign as r²SCAN+rVV10."}], "notes": ["With 1 OH, 1 OH lies under the surface, and no way there was calculated. So that state's energy isn't that of binding on top."], "states": {"about": "All of these are r²SCAN+rVV10's, unless a key names another method. An atom's number is its place in the cell, and a bonded neighbour is any atom within about 1.3 times the sum of the covalent radii. Atoms' moments are Hirshfeld's. A slab's gap and edges are those of the whole thin slab at its k-points, surface states and underside included, so they aren't the material's own. Where a molecule has no bound empty level, its LUMO is a state of its box. The dipole is the whole cell's, and is positive where its positive end is on top. Numbers differ from state to state. Positions are those of the reacting atom, its ligands and their bonded neighbours, or of the atoms around a vacancy, with the vacuum along +z.", "each": [{"state": "the starting surface", "formula": "Ni₂₄Cl₄₈", "bonded_neighbours_Å": {"Ni23": "Cl61 2.30, Cl66 2.30, Cl48 2.32, Cl58 2.41, Cl57 2.41"}, "bonds_that_tie_it_to_the_surface_Å": {"Ni23": [2.3, 2.3, 2.32, 2.41, 2.41]}, "bader_charges_e": {"Ni23": 1.11}, "moments_muB": {"cell": 48.0, "Ni23": 1.62, "sizes on the other Ni": "1.59 to 1.62"}, "gap_eV": {"r²SCAN+rVV10": 1.77, "HSE06-D3(BJ)": 3.66}, "band_edges_from_the_vacuum_eV": {"r²SCAN+rVV10": {"highest_filled": -6.74, "lowest_empty": -4.97}, "HSE06-D3(BJ)": {"highest_filled": -7.54, "lowest_empty": -3.88}}, "dipole_e_Å": 0.0, "positions_Å": "Ni23 9.66 1.98 13.49; Cl48 9.74 2.10 11.17; Cl57 9.17 4.34 13.56; Cl58 12.03 2.41 13.56; Cl61 10.26 -0.20 13.86; Cl66 7.41 1.73 13.87"}, {"state": "the surface with 1 OH on its Ni atom and 1 Cl fewer", "formula": "Ni₂₄HOCl₄₇", "other_starts_relaxed_by_dft_lie_higher_by_eV": [0.0, 0.11, 0.11, 0.28], "bonded_neighbours_Å": {"Ni23": "O72 2.01, Cl60 2.31, Cl65 2.31, Cl56 2.40, Cl57 2.40"}, "bonds_that_tie_it_to_the_surface_Å": {"Ni23": [2.31, 2.31, 2.4, 2.4]}, "ligands'_bonds_to_metal_atoms_Å": ["OH: O72–Ni16 2.07, O72–Ni19 2.07, O72–Ni23 2.01"], "rise_from_its_starting_place_Å": -0.18, "bader_charges_e": {"Ni23": 1.16, "O72": -1.19, "sum over the ligands": -0.6}, "moments_muB": {"cell": 48.0, "Ni23": 1.64, "O72": 0.17, "sizes on the other Ni": "1.59 to 1.62"}, "gap_eV": {"r²SCAN+rVV10": 1.69, "HSE06-D3(BJ)": 3.57}, "band_edges_from_the_vacuum_eV": {"r²SCAN+rVV10": {"highest_filled": -6.74, "lowest_empty": -5.05}, "HSE06-D3(BJ)": {"highest_filled": -7.53, "lowest_empty": -3.96}}, "dipole_e_Å": -0.04, "positions_Å": "Ni16 9.30 4.39 11.17; Ni19 12.03 2.56 11.17; Ni23 9.69 2.02 13.30; Cl56 9.17 4.36 13.57; Cl57 12.04 2.42 13.57; Cl60 10.23 -0.19 13.65; Cl65 7.43 1.70 13.65; O72 9.97 2.44 11.36; H73 9.54 1.81 10.76"}, {"state": "H₂O", "formula": "H₂O", "bonded_neighbours_Å": {"H1": "O2 0.96"}, "bader_charges_e": {"H1": 0.57, "O2": -1.14}}, {"state": "HCl", "formula": "HCl", "bonded_neighbours_Å": {"H1": "Cl2 1.28"}, "bader_charges_e": {"H1": 0.29, "Cl2": -0.29}}, {"state": "the surface without its Ni atom and 2 Cl", "formula": "Ni₂₃Cl₄₆", "other_starts_relaxed_by_dft_lie_higher_by_eV": [0.0, 1.11], "bonded_neighbours_Å": {"Cl47": "Ni19 2.32, Ni16 2.32", "Cl57": "Ni23 2.20, Ni19 2.41", "Cl56": "Ni22 2.20, Ni16 2.41", "Ni23": "Cl57 2.20, Cl59 2.24, Cl60 2.29, Cl58 2.30", "Ni22": "Cl56 2.20, Cl63 2.24, Cl54 2.29, Cl45 2.29", "Cl59": "Ni23 2.24, Ni17 2.34", "Ni21": "Cl52 2.36, Cl53 2.37, Cl55 2.38, Cl58 2.40, Cl33 2.40, Cl60 2.44", "Ni17": "Cl61 2.29, Cl33 2.32, Cl59 2.34, Cl48 2.39, Cl60 2.41"}, "moments_muB": {"cell": 46.0, "sizes on the other Ni": "1.59 to 1.64"}, "gap_eV": {"r²SCAN+rVV10": 1.41, "HSE06-D3(BJ)": 3.27}, "dipole_e_Å": 0.2, "positions_Å": "Ni17 15.47 -1.84 13.50; Ni21 15.00 0.59 11.11; Ni22 6.77 4.25 13.47; Ni23 12.85 0.17 13.47; Cl47 9.73 2.09 11.12; Cl56 8.97 4.28 13.61; Cl57 12.05 2.21 13.61; Cl59 13.18 -2.00 13.97"}, {"state": "NiCl(OH)", "formula": "NiHOCl", "other_starts_relaxed_by_dft_lie_higher_by_eV": [0.63], "bonded_neighbours_Å": {"Ni1": "O3 1.72, Cl2 2.04"}, "bader_charges_e": {"Ni1": 1.04, "Cl2": -0.53, "O3": -1.11}, "moments_muB": {"molecule": 2.0, "Ni1": 1.53, "O3": 0.26, "Cl2": 0.19}, "homo_lumo_gap_eV": {"r²SCAN+rVV10": 2.1, "HSE06-D3(BJ)": 4.36}, "positions_Å": "Ni1 7.92 7.83 8.38; Cl2 8.61 9.05 9.87; O3 7.40 6.99 6.97; H4 7.41 7.29 6.06"}, {"state": "NiCl₂", "formula": "NiCl₂", "bonded_neighbours_Å": {"Ni1": "Cl3 2.04, Cl2 2.04"}, "bader_charges_e": {"Ni1": 0.99, "Cl3": -0.49}, "moments_muB": {"molecule": 2.0, "Ni1": 1.55, "Cl2": 0.22, "Cl3": 0.22}}]}, "run_times": ["r²SCAN+rVV10 relaxation in our DFT code, with the learned potential PET-MAD choosing the steps, 13 runs (69 to 73 atoms): 149 to 561 s each on 16 vCPUs (AMD EPYC).", "r²SCAN+rVV10 single point in our DFT code, with a search for lower electronic states, 12 runs (69 to 73 atoms): 85 to 208 s each on 16 vCPUs (AMD EPYC).", "search for low forms with the learned potential PET-MAD and D3(BJ), 3 runs (69 to 73 atoms): 633 to 751 s each on 16 vCPUs (AMD EPYC, Intel Xeon).", "search for low forms with the learned potential PET-MAD and D3(BJ), 3 runs (69 to 72 atoms): 618 to 865 s each on 32 vCPUs (AMD EPYC, Intel Xeon).", "rev-vdW-DF2 single point in our DFT code, with a search for lower electronic states, 4 runs (69 to 73 atoms): 50 to 119 s each on 16 vCPUs (AMD EPYC).", "RPBE single point in our DFT code, with a search for lower electronic states, 4 runs (69 to 73 atoms): 42 to 64 s each on 16 vCPUs (AMD EPYC).", "HSE06-D3(BJ) single point in our DFT code, with a search for lower electronic states, 4 runs (69 to 73 atoms): 20 to 25 s each on one H200.", "ωB97M-V single point in our DFT code, with a search for lower electronic states, 4 runs (69 to 73 atoms): 49 to 63 s each on one H200.", "anneals by molecular dynamics, and relaxations with a learned potential, and not DFT, 3 runs (69 to 73 atoms): 82 to 121 s each on one shared H100.", "search for a molecule's low forms with the learned potential OrbMol-v2, 4 runs (2 to 4 atoms): 8 to 29 s each on 8 vCPUs (AMD EPYC).", "r²SCAN+rVV10 relaxation of a molecule in our DFT code, with the learned potential OrbMol-v2 choosing the steps, 5 runs (2 to 4 atoms): 13 to 402 s each on 16 vCPUs (AMD EPYC, Intel Xeon).", "r²SCAN+rVV10 single point of a molecule in our DFT code, with a search for lower electronic states, 5 runs (2 to 4 atoms): 32 to 233 s each on 8 vCPUs (AMD EPYC, Intel Xeon).", "rev-vdW-DF2 single point of a molecule in our DFT code, with a search for lower electronic states, 4 runs (2 to 4 atoms): 18 to 78 s each on 8 vCPUs (AMD EPYC, Intel Xeon).", "RPBE single point of a molecule in our DFT code, with a search for lower electronic states, 4 runs (2 to 4 atoms): 9 to 55 s each on 8 vCPUs (AMD EPYC, Intel Xeon).", "HSE06-D3(BJ) single point of a molecule in our DFT code, with a search for lower electronic states, 2 runs (2 to 3 atoms): 17 to 20 s each on 8 vCPUs (AMD EPYC).", "ωB97M-V single point of a molecule in our DFT code, with a search for lower electronic states, 2 runs (2 to 3 atoms): 60 to 66 s each on 8 vCPUs (AMD EPYC).", "HSE06-D3(BJ) single point of a molecule in our DFT code, with a search for lower electronic states (4 atoms): 458 s on 16 vCPUs (Intel Xeon).", "ωB97M-V single point of a molecule in our DFT code, with a search for lower electronic states (4 atoms): 798 s on 16 vCPUs (Intel Xeon).", "HSE06-D3(BJ) single point of a molecule in our DFT code, with a search for lower electronic states (3 atoms): 13 s on one H200.", "ωB97M-V single point of a molecule in our DFT code, with a search for lower electronic states (3 atoms): 22 s on one H200.", "r²SCAN+rVV10 single point of the bulk crystal in our DFT code, with a search for lower electronic states (3 atoms): 4 s on 16 vCPUs (AMD EPYC).", "rev-vdW-DF2 single point of the bulk crystal in our DFT code, with a search for lower electronic states (3 atoms): 5 s on 16 vCPUs (AMD EPYC).", "RPBE single point of the bulk crystal in our DFT code, with a search for lower electronic states (3 atoms): 4 s on 16 vCPUs (AMD EPYC).", "HSE06-D3(BJ) single point of the bulk crystal in our DFT code, with a search for lower electronic states (3 atoms): 46 s on 16 vCPUs (AMD EPYC).", "ωB97M-V single point of the bulk crystal in our DFT code, with a search for lower electronic states (3 atoms): 14 s on one H200."]}